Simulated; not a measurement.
{"material": "amorphous SiO₂/largely crystalline HfO₂ with an oxide layer of 50% Pr and 50% Zr", "family": "dipole layers between amorphous silica and largely crystalline hafnia", "design": {"dopant": "Zr", "codopant": "Pr", "share": 50}, "added_cations_1e14_per_cm2": {"Pr": 3.63, "Zr": 3.63}, "method": "Learned potentials made this structure. NEP89 quenched the two films, and PET-MAD relaxed them, and then, with every mass set to 25 u, melted the middle of the stack at 5000 K, held it at 3200 K for 4.5 ps, cooled it to 1400 K in 9 ps and then to 100 K, and relaxed it. r²SCAN in our DFT code at 500 eV (PAW, Γ point, dipole correction) then relaxed it for up to 12 steps, towards 0.12 eV/Å. Atoms tagged 0 stayed where the potentials put them, and those tagged 2 moved as one body. The undoped stacks' and crystalline oxides' values were calculated beforehand in our DFT code, with the same PAW files. A threshold shift is the vacuum step of a blank, which is the same stack with a layer of HfO₂, less this stack's. The learned potential is poor for open 4f shells, so it melted La in place of Pr, and only the DFT relaxation tells the two apart. There Pr is trivalent, with its 4f electrons held in the core, so their levels are left out of the gap.", "check_against_measurements": "This method missed its check: for six elements, differences between mean shifts were 0.32 V off, where 0.25 was allowed and predicting no change gives 0.44. That supports a large change's direction, and not its size. The other quantities are unchecked. No measured shift was compared for Pr. No measured shift was compared for Zr.", "limits": "There is no silicon channel, gate metal or fixed charge, and the layer was put at the interface by hand. The potentials have no explicit long-range electrostatics. PET-MAD's energies favour large dipoles more than r²SCAN's do, so it probably exaggerates differences between layers. The slab's free faces can set its gap. The melt's height is fixed by an assumed volume for each oxide, which the added thickness mostly repeats.", "note": "This is one small glass. Its step scatters from glass to glass by 0.6 to 1.2 V, depending on the layer, so only the mean of many is a prediction. A state's shares are as our DFT code divides it among the atoms, and another division would give other shares.", "caution": "Some of these results are doubtful; see the notes after them.", "zero_of_the_shifts": "The blank only adds HfO₂ to HfO₂, which should shift nothing, yet its vacuum step lies 0.26 ± 0.05 V from that of the stack with no layer, for an unknown cause. So the zero of these shifts is unsure by about that much, and those from the blank were mostly more negative than the measured ones.", "threshold_shift_of_all_cells_V": {"mean": -0.477, "standard_error": 0.066, "cells": 127, "mean_from_the_stack_with_no_layer": -0.214}, "r2SCAN": {"vacuum_step_hafnia_less_silica_eV": -2.145, "slab_gap_eV": 3.369, "highest_filled_state_shares": {"Si": 0.03, "O": 0.94, "Hf": 0.0, "Pr": 0.02, "Zr": 0.0}, "lowest_empty_state_shares": {"Si": 0.0, "O": 0.46, "Hf": 0.53, "Pr": 0.0, "Zr": 0.0}, "threshold_shift_V": 1.183, "largest_force_left_eV_per_angstrom": 0.321, "dopants": {"Pr": {"effective_coordination_number": 6.12, "oxygen_bond_angstrom": 2.46, "share_of_its_oxygens_on_Si": 0.35, "share_of_its_oxygens_on_Hf": 0.61}, "Zr": {"effective_coordination_number": 5.37, "oxygen_bond_angstrom": 2.093, "share_of_its_oxygens_on_Si": 0.21, "share_of_its_oxygens_on_Hf": 0.74}}, "Si_O_Si_bridges": 41, "oxygens_on_one_Si": 15, "O_O_bonds": 0}, "structure_from_the_learned_potentials": {"cell_angstrom": [10.5, 10.5, 29.0], "elements": "Si O Si O O Si Si O Si O O O O Si O Si O O O O Si O Si O O Si Si Si O O O O Si O O Si O O O Si O O O Si O Si O O O O O O O Si Si O O O O O O O Si Si Si O Si O O Si O O Hf Hf Hf Hf Hf O O O Hf Hf O Hf Hf O O O O O O Hf O O O O O O Hf Hf O Hf O O O O O O Hf O O O Hf O Hf O Hf Hf O O O O O Hf O Hf O O O O O Hf Hf O Hf Hf O O O O O O O O O O O Pr O Pr O O O O O Zr O O O O Zr Zr Pr O Zr Pr", "tags": "1111001010010000000001011110000101010010101000101011001100011111111100112221222221112211211212121111121211121212221211212212121212211221211121221111111111111111111111", "positions_angstrom": [[7.339, 4.827, 8.975], [9.299, 0.632, 19.308], [0.89, 1.904, 11.238], [9.358, 9.36, 12.834], [0.617, 8.298, 5.626], [5.634, 7.336, 8.307], [9.989, 0.361, 17.79], [6.863, 6.361, 8.756], [10.049, 8.459, 11.701], [8.092, 10.269, 7.702], [0.619, 5.64, 5.762], [5.035, 8.023, 9.623], [3.835, 1.949, 5.136], [0.667, 4.243, 6.592], [4.625, 6.351, 7.481], [8.202, 0.136, 6.108], [4.425, 3.103, 7.377], [7.179, 9.641, 5.296], [0.771, 4.534, 8.19], [8.822, 2.155, 8.336], [4.677, 1.736, 8.216], [2.283, 3.329, 13.64], [8.435, 2.931, 6.97], [2.419, 9.949, 9.657], [5.788, 2.303, 12.122], [1.559, 4.233, 12.576], [3.266, 0.53, 10.526], [1.352, 7.004, 6.222], [7.817, 1.752, 5.985], [5.42, 7.312, 5.134], [9.778, 3.491, 6.27], [10.485, 9.118, 10.271], [3.579, 0.453, 5.779], [9.57, 3.281, 14.661], [2.006, 3.444, 6.159], [4.669, 8.517, 11.1], [9.753, 10.49, 5.628], [1.272, 7.04, 7.855], [5.824, 8.336, 12.194], [5.799, 8.831, 5.701], [2.256, 1.078, 11.689], [2.869, 7.014, 5.673], [1.401, 3.448, 11.112], [7.788, 0.97, 8.751], [6.238, 1.427, 8.54], [0.658, 9.84, 6.124], [6.443, 4.169, 10.208], [2.009, 0.063, 5.569], [0.525, 6.153, 10.397], [0.725, 9.852, 7.733], [7.923, 0.505, 10.268], [8.909, 7.307, 11.484], [3.978, 0.544, 7.357], [3.627, 3.347, 5.982], [2.088, 6.767, 11.286], [0.475, 1.16, 9.842], [5.976, 8.555, 7.294], [4.214, 4.76, 5.383], [7.401, 4.099, 7.493], [5.622, 4.774, 12.796], [0.954, 7.717, 12.293], [3.852, 1.742, 9.627], [6.394, 3.754, 11.81], [1.335, 5.867, 8.973], [9.03, 2.719, 13.259], [0.038, 4.776, 12.79], [0.835, 10.134, 9.326], [8.825, 4.846, 9.585], [4.566, 9.791, 5.218], [4.319, 6.324, 5.878], [10.138, 1.974, 12.292], [2.714, 6.153, 9.82], [6.889, 4.412, 22.334], [9.477, 2.659, 23.432], [4.226, 9.661, 23.425], [9.318, 5.432, 11.376], [9.479, 9.658, 23.43], [8.33, 0.912, 23.858], [5.48, 6.16, 21.849], [2.759, 6.161, 22.045], [1.643, 4.412, 22.336], [2.682, 1.86, 17.557], [1.817, 7.489, 17.034], [8.228, 2.493, 19.621], [9.476, 6.158, 23.432], [5.52, 4.415, 23.809], [6.001, 0.235, 17.356], [9.03, 4.202, 20.23], [0.27, 7.914, 23.798], [8.806, 3.042, 17.741], [3.277, 1.343, 15.807], [1.643, 7.912, 22.329], [3.105, 8.762, 14.657], [8.329, 4.412, 23.86], [3.31, 5.957, 15.256], [0.27, 4.407, 23.806], [9.663, 7.149, 19.249], [3.271, 10.038, 17.719], [10.209, 4.001, 16.347], [2.902, 8.116, 18.675], [10.302, 9.258, 18.069], [6.892, 7.907, 22.33], [7.523, 6.788, 14.163], [2.756, 2.664, 22.048], [1.718, 4.433, 20.281], [7.943, 1.642, 13.76], [3.892, 1.619, 19.286], [0.232, 2.654, 21.85], [5.251, 0.154, 19.196], [8.01, 6.158, 22.038], [0.827, 1.205, 17.8], [5.477, 2.67, 21.849], [6.893, 0.912, 22.33], [2.756, 9.662, 22.037], [9.41, 9.048, 19.899], [5.519, 0.913, 23.797], [6.521, 7.945, 17.793], [2.488, 5.293, 16.986], [8.33, 7.905, 23.858], [8.956, 0.572, 16.587], [8.005, 2.663, 22.044], [3.08, 7.915, 23.855], [0.688, 5.694, 15.601], [4.227, 2.663, 23.435], [1.658, 8.043, 20.184], [1.64, 0.911, 22.331], [5.354, 0.684, 14.614], [3.079, 0.91, 23.856], [6.234, 6.03, 17.872], [0.228, 9.663, 21.845], [5.52, 7.912, 23.801], [10.148, 7.134, 17.116], [4.209, 9.967, 15.853], [3.079, 4.415, 23.866], [4.228, 6.162, 23.434], [0.003, 5.405, 19.904], [5.479, 9.657, 21.842], [5.333, 8.276, 16.21], [3.405, 6.162, 18.621], [7.54, 8.706, 19.537], [0.235, 6.157, 21.851], [6.803, 1.029, 20.213], [0.27, 0.907, 23.804], [8.002, 9.659, 22.048], [1.574, 3.413, 16.668], [8.102, 3.799, 12.268], [4.51, 10.171, 11.124], [6.918, 0.117, 12.244], [3.772, 3.739, 17.636], [4.407, 2.821, 14.234], [0.014, 8.119, 15.258], [6.576, 3.549, 19.138], [3.322, 7.821, 11.627], [8.272, 8.031, 16.732], [0.555, 5.352, 18.001], [7.182, 1.038, 15.671], [8.785, 5.452, 16.75], [6.452, 3.049, 15.923], [7.314, 9.78, 14.638], [2.4, 5.65, 12.458], [7.14, 4.342, 17.312], [8.567, 8.332, 14.599], [5.319, 6.869, 13.988], [4.899, 8.63, 19.116], [1.771, 7.292, 14.639], [4.204, 4.179, 19.773]]}, "structure_after_r2SCAN": {"cell_angstrom": [10.5, 10.5, 29.0], "elements": "Si O Si O O Si Si O Si O O O O Si O Si O O O O Si O Si O O Si Si Si O O O O Si O O Si O O O Si O O O Si O Si O O O O O O O Si Si O O O O O O O Si Si Si O Si O O Si O O Hf Hf Hf Hf Hf O O O Hf Hf O Hf Hf O O O O O O Hf O O O O O O Hf Hf O Hf O O O O O O Hf O O O Hf O Hf O Hf Hf O O O O O Hf O Hf O O O O O Hf Hf O Hf Hf O O O O O O O O O O O Pr O Pr O O O O O Zr O O O O Zr Zr Pr O Zr Pr", "tags": "1111001010010000000001011110000101010010101000101011001100011111111100112221222221112211211212121111121211121212221211212212121212211221211121221111111111111111111111", "positions_angstrom": [[7.337, 4.825, 8.986], [9.757, 0.06, 18.61], [1.163, 2.003, 10.995], [9.448, 9.374, 12.733], [0.617, 8.298, 5.626], [5.634, 7.336, 8.307], [10.458, -0.245, 17.099], [6.863, 6.361, 8.756], [10.103, 8.615, 11.463], [8.092, 10.269, 7.702], [0.619, 5.64, 5.762], [4.964, 8.017, 9.578], [3.835, 1.949, 5.136], [0.667, 4.243, 6.592], [4.625, 6.351, 7.481], [8.202, 0.136, 6.108], [4.425, 3.103, 7.377], [7.179, 9.641, 5.296], [0.771, 4.534, 8.19], [8.822, 2.155, 8.336], [4.677, 1.736, 8.216], [2.27, 3.308, 13.63], [8.435, 2.931, 6.97], [2.563, 9.896, 9.593], [5.835, 2.144, 11.987], [1.582, 4.228, 12.536], [3.39, 0.449, 10.513], [1.352, 7.004, 6.222], [7.817, 1.752, 5.985], [5.42, 7.312, 5.134], [9.778, 3.491, 6.27], [10.554, 9.55, 10.249], [3.579, 0.453, 5.779], [9.719, 2.871, 14.305], [2.006, 3.444, 6.159], [4.653, 8.374, 11.091], [9.753, 10.49, 5.628], [1.272, 7.04, 7.855], [5.888, 8.071, 12.061], [5.799, 8.831, 5.701], [2.364, 1.051, 11.625], [2.869, 7.014, 5.673], [1.721, 3.522, 11.048], [7.788, 0.97, 8.751], [6.238, 1.427, 8.54], [0.658, 9.84, 6.124], [6.375, 4.045, 10.092], [2.009, 0.063, 5.569], [0.522, 6.097, 10.4], [0.725, 9.852, 7.733], [7.966, 0.52, 10.253], [8.981, 7.579, 10.968], [3.978, 0.544, 7.357], [3.627, 3.347, 5.982], [2.02, 6.76, 11.199], [0.915, 1.407, 9.5], [5.976, 8.555, 7.294], [4.214, 4.76, 5.383], [7.401, 4.099, 7.493], [5.797, 4.605, 12.714], [0.951, 7.817, 12.041], [3.945, 1.698, 9.663], [6.484, 3.574, 11.658], [1.31, 5.856, 8.967], [9.161, 2.494, 12.844], [0.014, 4.655, 12.618], [1.025, 10.294, 9.225], [8.724, 4.931, 9.788], [4.566, 9.791, 5.218], [4.319, 6.324, 5.878], [10.305, 1.934, 11.857], [2.706, 6.13, 9.789], [7.6, 3.986, 21.707], [10.188, 2.233, 22.806], [4.937, 9.236, 22.798], [9.195, 5.697, 11.543], [10.19, 9.233, 22.803], [9.041, 0.487, 23.231], [6.191, 5.734, 21.222], [3.469, 5.735, 21.418], [2.354, 3.986, 21.71], [3.125, 1.383, 17.073], [2.379, 7.12, 16.495], [8.788, 1.955, 18.953], [10.187, 5.732, 22.805], [6.231, 3.989, 23.182], [6.492, 0.034, 16.911], [9.636, 3.683, 19.471], [0.981, 7.488, 23.172], [9.187, 2.37, 17.008], [3.723, 0.84, 15.348], [2.354, 7.487, 21.702], [3.869, 8.384, 14.336], [9.039, 3.986, 23.234], [3.894, 5.584, 14.826], [0.98, 3.982, 23.179], [10.342, 6.698, 18.802], [3.934, 9.688, 17.31], [10.785, 3.664, 15.703], [3.577, 7.7, 18.071], [10.802, 8.699, 17.516], [7.603, 7.481, 21.703], [8.321, 6.602, 13.451], [3.466, 2.238, 21.422], [2.385, 3.991, 19.657], [8.243, 1.248, 13.323], [4.348, 1.283, 18.822], [0.942, 2.228, 21.224], [5.705, -0.199, 18.723], [8.721, 5.732, 21.412], [1.302, 0.582, 17.113], [6.188, 2.244, 21.222], [7.604, 0.486, 21.704], [3.466, 9.237, 21.41], [10.0, 8.576, 19.417], [6.23, 0.488, 23.17], [7.027, 7.351, 17.61], [3.034, 4.857, 16.49], [9.04, 7.479, 23.231], [9.437, -0.21, 15.842], [8.716, 2.238, 21.417], [3.79, 7.49, 23.229], [1.232, 5.351, 15.102], [4.937, 2.238, 22.808], [2.372, 7.656, 19.58], [2.351, 0.486, 21.704], [5.843, 0.636, 14.237], [3.79, 0.484, 23.229], [6.735, 5.449, 17.643], [0.939, 9.237, 21.218], [6.231, 7.486, 23.175], [10.652, 6.711, 16.647], [5.001, 9.657, 15.455], [3.79, 3.989, 23.239], [4.939, 5.737, 22.808], [0.625, 4.902, 19.332], [6.19, 9.232, 21.215], [5.72, 7.748, 16.154], [4.006, 5.722, 18.045], [8.138, 7.923, 19.369], [0.946, 5.731, 21.225], [7.404, 0.532, 19.624], [0.98, 0.481, 23.178], [8.713, 9.233, 21.421], [1.996, 2.952, 16.383], [8.14, 3.601, 12.1], [4.568, 10.043, 11.185], [6.918, -0.161, 12.088], [4.333, 3.267, 16.918], [4.599, 2.681, 14.012], [0.45, 7.781, 14.872], [7.132, 2.999, 18.583], [3.298, 7.742, 11.621], [8.673, 7.515, 16.406], [1.126, 4.987, 17.45], [7.643, 0.87, 15.245], [9.336, 4.998, 16.318], [6.85, 2.812, 15.4], [7.228, 9.247, 14.538], [2.316, 5.717, 12.486], [7.698, 3.897, 16.809], [8.983, 8.253, 14.377], [5.863, 6.659, 13.893], [5.494, 8.254, 18.756], [2.341, 7.075, 14.32], [4.856, 3.737, 19.118]]}, "notes_on_the_results": {"known_limit": "Where our DFT code holds a lanthanide's 4f shell in the core, it uses pslibrary's PAW files with an added f projector. That projector was set by agreement with VASP, so a repeat in VASP isn't wholly independent. "}, "run_times": ["melt and quench of 2 cells with the learned potential PET-MAD, 64 runs (166 atoms): 2,256 to 5,454 s each on 4 vCPUs (AMD EPYC, Intel Xeon).", "r²SCAN relaxation in our DFT code, 128 runs (166 atoms): 138 to 1,035 s each on 16 vCPUs (AMD EPYC, Intel Xeon).", "HSE06 single point in our DFT code, 4 runs (166 atoms): 427 to 1,024 s each on 16 vCPUs (AMD EPYC, Intel Xeon)."]}